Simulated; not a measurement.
{"formula": "BaLaNpO6", "space_group": "P-31c", "property": "Mössbauer parameters", "of": {"nucleus": "237Np"}, "method": {"name": "r²SCAN", "program": "dft", "known_error": "In our tests its isomer shifts missed 6 measured ones by 6 mm/s on average, of a range of 92."}, "notes": ["The parameters are for atoms at rest. They are calculated with harder PAW data than usual. Velocities are for the γ ray of 59.54 keV. The coupling is eQVzz, for the ground level's tabulated quadrupole moment Q of +3886 mb (Stone, IAEA, INDC(NDS)-0833, 2021).", "The isomer shift is against NpAl₂, from the density at the nucleus by a straight line that is fitted to the measured shifts of 6 sites. So few sites, of which only one is in a metal, make the known error itself unsure. The one of Np(VI) was missed by 16 mm/s when it was left out of the fit. We haven't compared this nucleus's calculated couplings with measured ones.", "Spin–orbit coupling is left out, which can move the gradients at and beside Np. In our tests it moved some heavy elements' by next to nothing, and Bi's in Bi₂Se₃ by over half.", "The remaining notes are on the crystal's structure and ground state.", "Where empty 5f levels set the gap, that in r²SCAN can be far narrower than a hybrid functional's, and we haven't tested it against measurement.", "With spin–orbit coupling a gap in r²SCAN is usually too narrow, so it needn't be nearer the real one than the gap without."], "structure": {"cell": {"a": 6.127, "c": 10.196}, "sites": [["Ba", "2b", 0, 0, 0], ["La", "2c", "1/3", "2/3", 0.25], ["Np", "2d", "2/3", "1/3", 0.25], ["O", "12i", 0.0468, 0.3969, 0.6447]], "relaxed_in": "r²SCAN", "starting_structure": "a calculated one from the Alexandria database"}, "values": {"sites": {"Np": {"isomer_shift_mm_per_s": -81, "quadrupole_coupling_mm_per_s": 63.82, "Vzz_1e21_V_per_m2": 32.6, "asymmetry": 0, "Vzz_axis": "along c"}}}, "ground_state": {"method": "r²SCAN", "program": "dft", "energy_above_hull_meV_per_atom": 102, "magnetic_order": "none"}, "run_times": {"this_property": ["r²SCAN single point with electric field gradients (18 atoms, 144 k-points, 800 eV cutoff): 50 s on 4 vCPUs (Intel Xeon)."]}}